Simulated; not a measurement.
{"formula": "Ga2O3", "space_group": "R-3c", "property": "point defect", "of": {"defect": "Cl on O's site"}, "method": {"name": "HSE06 supercell at one k-point, with the atoms relaxed from where r²SCAN left them after a search in PBEsol, and corrected for its size, with r²SCAN's changes of energy in a larger supercell of 190 atoms", "program": "VASP 6.6.1, with our DFT code for the band gap and the permittivities, and pydefect 0.10.1 for the correction", "known_error": "Twenty donors' levels were 0.13 eV from measured ones on average, but the eight deeper than 0.1 eV were 0.3 off and the worst 1.2; those tests had no larger supercell and no relaxation in the hybrid."}, "notes": ["Charges from +1 to −1 were calculated, in a supercell of 80 atoms whose images lie 10.0 Å apart. There, at one mean-value k-point, away from Γ, VASP relaxed nine defect structures with PBEsol, and then, with r²SCAN, the best at each charge that the defect held. A relaxation stops, often at its first step in the second functional, once it is predicted to gain under 4 meV more in the first or 8 meV in the second, and that gain is counted. One that runs out of steps may have up to 50 meV left. The size correction (after Kumagai and Oba) uses a static permittivity of 12.3 to 18.0 by axis.", "A DX centre isn't ruled out, since the search has missed that deep state of charge −1 in other such donors. Only the nearest neighbours are listed, so longer bonds may be left out.", "The remaining notes are on the crystal's structure and ground state.", "The measured crystal that matches it was made under high pressure, and may be only metastable at normal pressure.", "A real form can lie above another if it is made at high pressure or temperature. DFT can also misrank two forms, as r²SCAN puts rutile above anatase, and hcp Co above bcc.", "The gap in r²SCAN is typically 20 to 30% too narrow, by our tests."], "caution": "Some of these results are doubtful; see the notes after them.", "values": {"host_band_gap_eV": 4.62, "stable_charges": [1, 0], "further_charges_may_be_stable": true, "transition_levels": [{"charges": "+1/0", "above_valence_band_eV": 4.6, "below_conduction_band_eV": 0.02, "kind": "shallow donor"}]}, "structure": {"cell": {"a": 4.985, "c": 13.441}, "sites": [["Ga", "12c", 0, 0, 0.1446], ["O", "18e", 0.3036, 0, 0.25]], "relaxed_in": "r²SCAN", "starting_structure": "a measured one from the Crystallography Open Database"}, "ground_state": {"method": "r²SCAN", "program": "our DFT code", "energy_above_hull_meV_per_atom": 18, "magnetic_order": "none"}, "notes_on_the_results": {"notes": ["VASP then relaxed the perfect cell and two of the defect's structures in HSE06, on the same lattice. The perfect cell's atoms hardly moved. The valence-band top is the perfect cell's highest level, moved by r²SCAN's step from its k-point to the true top, and the gap of 4.6 eV is HSE06's by our DFT code.", "With r²SCAN, VASP also relaxed the states that are stable or nearly so in a larger supercell, of 190 atoms whose images lie 13.3 Å apart, and corrected them likewise. That changed their energies by −0.02 eV at +1. HSE06 wasn't run in that cell, and its energies at those charges are given the same changes.", "As the Fermi level rises through the gap, the defect's charge goes from +1 to 0. (+1/0) is shallow: no deeper state of its electron was found, and a hydrogen-like model with a calculated band mass of 0.26 free-electron masses binds it by roughly 0.018 eV. No negative state was found to be stable in the gap.", "Counting from the valence-band top, the study from r²SCAN's energies, in the same gap, has (+1/0) shallow, about 0.018 eV from the conduction-band bottom by a hydrogen-like model.", "At a charge of +1, it has 4 Ga at 2.22 to 2.37 Å, where O had 4 Ga at 1.92 to 2.08 Å.", "In HSE06 some of the charge is in a band at a charge of 0, so that state is left out.", "The defect's own relaxation in HSE06 gained 0.02 eV at +1.", "These further numbers aren't settled. A state at a charge of 0 isn't counted, since some of the charge is in a band. If it is counted, then by HSE06's own states, at +1 and 0, (+1/0) lies 0.94 eV inside the conduction band. The energy of so spread an electron depends on the cell. At its one k-point, the perfect crystal's lowest empty level lies 1.21 eV above the conduction-band bottom, and the electron gains up to 0.17 eV by exchange with itself.", "A shallow level's depth isn't the hybrid's own, since the model takes its mass and permittivity from the study in r²SCAN. HSE06 often makes so wide a gap too narrow, by a few tenths of an eV or, in the widest, by over 2 eV, so levels may lie further from one edge or both than is given, and one just inside the true gap may be missed.", "The remaining notes are on the crystal's structure and ground state.", "The crystal lies 18 meV per atom above another structure of this formula, a measured one (COD 2004987) in space group C2/m."]}, "run_times": {"this_property": ["Our DFT code, r²SCAN single point (10 atoms, 98 k-points): 4 s on 4 vCPUs (AMD EPYC).", "Our DFT code, HSE06 single point with band energies (10 atoms, 4×4×4 k-mesh, bands at 1 k-point): 14 s on 16 vCPUs (AMD EPYC).", "Our DFT code, r²SCAN single point with band energies (10 atoms, 6×6×6 k-mesh, bands at 4 k-points): 6 s on 4 vCPUs (AMD EPYC).", "Our DFT code, r²SCAN DFPT Γ-point phonons, permittivity and Born charges with their ground state (10 atoms, 98 k-points, 98-point k-mesh for the density and further k-points of its own for the field's response): 11 s on 16 vCPUs (AMD EPYC).", "pydefect, finite-size charge corrections, 11 runs: 2 to 4 s each on 4 vCPUs (AMD EPYC), summing to 32 s.", "Its runs, timed or not, include those on the perfect crystal, and the semilocal search for the defect's structures."]}}